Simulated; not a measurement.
{"formula": "P2TeSe6", "space_group": "R3", "property": "lattice thermal conductivity", "of": {"temperature_K": 300}, "method": {"name": "the phonons' Boltzmann equation with three-phonon, four-phonon and isotope scattering, and wave-like tunnelling between branches, on forces from r²SCAN+rVV10", "program": "The DFT code, phono3py 4.13 and FourPhonon 1.3, with our own scripts for the force constants", "known_error": "In our test of r²SCAN+rVV10 near 300 K on 14 crystals of layers or chains, and none of molecules, it was typically a factor of 1.4 from the measured value, and mostly too high."}, "notes": ["The crystal is taken as perfectly ordered, and any mixing of its elements on one kind of site, as in a solid solution, would usually lower the conductivity, and greatly if their masses differ widely.", "The conductivity is a mean over directions, for the perfect lattice as it is at 0 K, whether or not that survives to this temperature.", "The force constants were fitted to the forces in 158 randomly displaced supercells, with Born charges found by perturbation theory with r²SCAN.", "Across weak bonds the value is the least sure: in three layered crystals, other random supercells moved it by 11 to 24%, and the ratio of the best direction to the worst by up to 37%.", "The strongest bonds set the cubic forces' share, which says little of a loosely held atom.", "The carriers' medians are weighted by the heat that each mode carries, and that of the free path needn't be the product of the other two. These medians follow whichever modes still carry the heat, so more scattering can raise them.", "The carriers' speed along a direction is only its part that way, and the figures that name no direction are of the mean.", "Branches are counted from the lowest at each wavevector.", "The phonons' mesh has 1,089 wavevectors, and a listed mode's share of the heat is that of all its equivalent wavevectors together. The modes nearest Γ also stand for the longer waves that the mesh misses, so their shares, and those of the lowest frequencies, depend on the mesh.", "Tunnelling between branches is in the conductivity, and is left out of the shares of the heat and of the medians.", "An element's sites are numbered in the order in which the structure lists them.", "Wavevectors q are in the reciprocal axes of the conventional cell.", "The values leave out spin–orbit coupling.", "The remaining notes are on the crystal's structure and ground state.", "The gap in r²SCAN+rVV10 is typically 20 to 30% too narrow, by our tests.", "With spin–orbit coupling a gap in r²SCAN+rVV10 is usually too narrow, so it needn't be nearer the real one than the gap without."], "values": {"conductivity_W_per_m_K": 1.0, "conductivity_by_axis_W_per_m_K": {"a": 1.3, "b": 1.3, "c": 0.54}, "isotopically_pure_conductivity_W_per_m_K": 1.0, "conductivity_in_100_nm_grains_W_per_m_K": 0.81, "conductivity_by_axis_within_one_100_nm_grain_W_per_m_K": {"a": 1.0, "b": 1.0, "c": 0.4}, "frequency_below_which_heat_is_carried_in_100_nm_grains_cm-1": {"50%": 33, "90%": 105}, "percent_of_heat_by_the_lowest_three_branches_in_100_nm_grains": 69, "lattice_thermal_diffusivity_mm2_per_s": 0.72, "isochoric_heat_capacity_MJ_per_m3_K": 1.42, "heat_carriers": {"median_free_path_nm": 17, "median_speed_km_per_s": 1.5, "median_lifetime_ps": 10, "percent_of_heat_capacity_that_carries_half_the_heat": 1.0}, "heat_carriers_along_the_best_direction": {"median_speed_km_per_s": 1.2, "median_lifetime_ps": 9.0, "percent_of_heat_capacity_that_carries_half_the_heat": 0.74}, "heat_carriers_along_the_worst_direction": {"median_speed_km_per_s": 1.1, "median_lifetime_ps": 18, "percent_of_heat_capacity_that_carries_half_the_heat": 0.27}, "frequency_below_which_heat_is_carried_cm-1": {"50%": 28, "90%": 99}, "percent_of_heat_by_frequency_cm-1": {"0 to 20": 30, "20 to 40": 41, "40 to 60": 11, "60 to 80": 3, "80 to 100": 6, "100 to 120": 3, "120 to 140": 1, "140 to 160": 1, "over 160": 4}, "percent_of_heat_by_branch": {"1": 21, "2": 24, "3": 30, "4": 4, "5": 3, "6": 2, "7 to 27": 16}, "modes_that_carry_the_most_heat": [{"branch": 3, "at": "q = (1/11, 0, 0)", "equivalent_wavevectors": 6, "frequency_cm-1": 19, "speed_km_per_s": 3.4, "lifetime_ps": 31, "percent_of_heat": 6.1}, {"branch": 3, "at": "q = (0, 1/11, 1/3)", "equivalent_wavevectors": 6, "frequency_cm-1": 21, "speed_km_per_s": 3.1, "lifetime_ps": 23, "percent_of_heat": 3.5}, {"branch": 2, "at": "q = (1/11, 0, 0)", "equivalent_wavevectors": 6, "frequency_cm-1": 11, "speed_km_per_s": 1.9, "lifetime_ps": 51, "percent_of_heat": 3.4}, {"branch": 3, "at": "q = (1/11, 0, 1/3)", "equivalent_wavevectors": 6, "frequency_cm-1": 21, "speed_km_per_s": 3.0, "lifetime_ps": 22, "percent_of_heat": 3.3}, {"branch": 3, "at": "q = (0, 0, 1/3)", "equivalent_wavevectors": 2, "frequency_cm-1": 13, "speed_km_per_s": 2.3, "lifetime_ps": 50, "percent_of_heat": 1.9}, {"branch": 2, "at": "q = (0, 1/11, 1/3)", "equivalent_wavevectors": 6, "frequency_cm-1": 14, "speed_km_per_s": 1.7, "lifetime_ps": 39, "percent_of_heat": 1.8}, {"branch": 1, "at": "q = (0, 1/11, 1/3)", "equivalent_wavevectors": 6, "frequency_cm-1": 12, "speed_km_per_s": 1.9, "lifetime_ps": 33, "percent_of_heat": 1.8}, {"branch": 1, "at": "q = (1/11, 0, 0)", "equivalent_wavevectors": 6, "frequency_cm-1": 6, "speed_km_per_s": 1.3, "lifetime_ps": 58, "percent_of_heat": 1.8}], "heat_capacity_weighted_anharmonic_linewidth_percent_of_frequency": 2.1, "cubic_forces_at_classical_thermal_displacements_percent_of_harmonic": 17, "four_phonon_percent_of_heat_carrying_phonons_scattering": 9, "tunnelling_percent_of_conductivity": 8}, "structure": {"cell": {"a": 6.466, "c": 20.009}, "sites": [["P", "3a", 0, 0, 0], ["P", "3a", 0, 0, 0.112], ["Te", "3a", 0, 0, 0.3881], ["Se", "9b", 0.0106, 0.6709, 0.8098], ["Se", "9b", 0.0183, 0.3342, 0.6357]], "relaxed_in": "r²SCAN+rVV10", "starting_structure": "a guess, made by putting other elements into another crystal's structure, and relaxing or resizing it with learned potentials"}, "ground_state": {"method": "r²SCAN+rVV10", "program": "dft", "energy_above_hull_meV_per_atom": 0, "magnetic_order": "none"}, "notes_on_the_results": {"notes": ["The conductivity would be 11% higher without four-phonon scattering, and 1% lower in the relaxation-time approximation.", "Our own correction for the longest sound waves, which phono3py's mesh samples poorly, gives 11% of the conductivity.", "The grains' walls are taken to scatter every phonon. The conductivity in grains includes 0.08 W/(m K) of tunnelling, which was calculated again with the walls' scattering added to the modes' widths. The values by axis within one grain include tunnelling.", "Tunnelling isn't calculated again for the mean values without four-phonon scattering and with one isotope of each element, but is held at 0.08 W/(m K).", "By the fitted force constants, the lowest optical mode at Γ is 48 cm⁻¹, moving the atoms mostly perpendicular to c, with 93% of its kinetic energy on Se (55% on Se1 and 38% on Se2); and the lowest mode of the waves that double the cell, at q = (0, 0, 3/2), is 22 cm⁻¹, moving the atoms mostly perpendicular to c, with 67% of its kinetic energy on Se (34% on Se2 and 33% on Se1) and 24% on Te. Under 40 cm⁻¹ the fit can be off by tens of cm⁻¹, and can hide a weak instability. A mode can be low because its atoms are heavy, so these shares needn't show which atom is held most loosely.", "A separate calculation of its harmonic spectrum, by frozen waves, found no imaginary mode at its own wavevectors."]}, "run_times": {"this_property": ["Drawing of randomly displaced supercells: 2 s on 4 vCPUs (AMD EPYC).", "r²SCAN+rVV10 single point, 156 runs: from 7 s (27 atoms, 12 k-points) to 35 s (45 atoms, 9 k-points) on 16 vCPUs, summing to 33 min.", "r²SCAN+rVV10 single point, 6 runs (27 atoms, 9 k-points): 22 to 26 s each on 4 vCPUs (AMD EPYC), summing to 2.3 min.", "r²SCAN DFPT permittivity and Born charges with their ground state (9 atoms, 81 k-points, further k-points of its own for the field's response): 45 s on 16 vCPUs (AMD EPYC).", "phono3py and FourPhonon, phonon Boltzmann transport with three-phonon scattering and randomly sampled four-phonon processes, after a fit of force constants to given forces (9 atoms, 1,089 three-phonon q-points): 2.8 min on 16 vCPUs (AMD EPYC).", "Together these used 10 vCPU-hours."]}}